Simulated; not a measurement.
{"formula": "Ba3InRu2O9", "space_group": "P6_3/mmc", "property": "vacancy", "of": {"defect": "In vacancy", "charge": 0}, "method": {"name": "r²SCAN supercell, relaxed in a fixed cell", "program": "dft", "known_error": "In 25 pure metals the vacancy's energy was 0.3 eV from the measured one on average and up to 1.1 eV off, and five vacancies other than O's in compounds with a gap were 0.2 to 1.1 eV too low; no alloy or metallic compound was checked, and of magnetic compounds only two oxides, whose O vacancies were 0.3 and 0.9 eV too high."}, "notes": ["It is in an antiferromagnetic supercell of 90 atoms that repeats every 10.1 Å.", "In the compound the chemical potential of In is at most its element's, and wherever it is lower, the vacancy costs less by as much.", "Only the neutral defect was calculated, though in a crystal with a gap a charged one may cost less.", "The remaining notes are on the crystal's structure and ground state.", "r²SCAN can choose the wrong magnetic order, or give one to a crystal that really has none."], "caution": "The crystal's structure or ground state is in some doubt; see the notes after the results.", "values": {"formation_energy_with_its_atom_put_in_its_element_eV": 3.3, "the_same_with_no_atom_moved_eV": 5.77, "element_as": "tetragonal In (space group I4/mmm)", "change_of_net_moment_muB": 1.0}, "structure": {"cell": {"a": 5.855, "c": 14.258}, "sites": [["Ba", "2b", 0, 0, 0.25], ["Ba", "4f", "1/3", "2/3", 0.0926], ["In", "2a", 0, 0, 0], ["Ru", "4f", "1/3", "2/3", 0.6603], ["O", "6h", 0.5117, 0.0234, 0.25], ["O", "12k", 0.1721, 0.3442, 0.5865]], "relaxed_in": "r²SCAN", "starting_structure": "a measured one from the Crystallography Open Database"}, "ground_state": {"method": "r²SCAN", "program": "dft", "energy_above_hull_meV_per_atom": 0, "magnetic_order": "antiferromagnetic"}, "notes_on_the_results": {"notes": ["Relaxing moves the nearest atoms: 6 O by 0.11 Å outwards on average.", "The crystal's gap in r²SCAN is 0.64 eV, and the vacancy leaves 2.0 empty states in it, about 0.5 eV above the valence band. Further empty levels lie down to about 0.1 eV under the conduction band.", "A learned potential (PET-OMat) gave DFT its first guess, and found no other low minimum by pushing the atoms around this vacancy. Three further starting structures for DFT had a new bond between two of the vacancy's anions, or one anion moved into the empty site. One of the second kind gave the lowest form. Also relaxed: the same site from a starting structure with bonded anions, 0.11 eV higher (its largest move is Ba's 0.17 Å and its highest filled level lies about 0.3 eV above the valence band); the same site from its first guess, 0.23 eV higher (its largest move is Ba's 0.15 Å and its highest filled level lies about 0.4 eV above the valence band); the same site from a starting structure with bonded anions, 4.44 eV higher (its largest move is O's 0.76 Å and its shortest new contact is O–O at 1.52 Å).", "The remaining notes are on the crystal's structure and ground state.", "Without a U, the gap in r²SCAN of a compound with moments on an open d shell can be several times too narrow.", "The ground state leaves out spin–orbit coupling, which is strong on Ru, and can change or remove the moments, and with them the order and any gap."]}, "run_times": {"this_property": ["The learned potential PET-OMat, relaxations of a supercell with a vacancy (89 atoms, 1 defect position): 62 s on 16 vCPUs (Intel Xeon).", "r²SCAN relaxation in a fixed cell, 5 runs (18 k-points, spin-polarised): from 2.5 min (89 atoms, 6 steps) to 17 min (89 atoms, 20 steps) on 16 vCPUs (Intel Xeon), summing to 50 min.", "r²SCAN single point, 6 runs (89 atoms, spin-polarised): from 87 s (18 k-points) to 9.7 min (48 k-points) on 16 vCPUs (Intel Xeon), summing to 30 min.", "r²SCAN single point, 2 runs (30 atoms, spin-polarised): 45 s (54 k-points) and 98 s (144 k-points) on 4 vCPUs (Intel Xeon 6975P-C).", "Together these used 22 vCPU-hours.", "Its runs, timed or not, include those on the perfect crystal, but not any shared ones behind its element's energy."]}}